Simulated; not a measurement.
{"formula": "Ca2GeO4", "space_group": "Pnma", "property": "point defect", "of": {"defect": "Sb on Ge's site"}, "method": {"name": "r²SCAN supercell at one k-point, searched from several starting structures in PBEsol, relaxed in VASP, given its energies by single points in our DFT code, corrected for its size, and set against HSE06's band edges, with VASP's changes of energy in a larger supercell of 280 atoms", "program": "VASP 6.6.1 for the supercells' structures, with our DFT code for their energies, our DFT code for the band edges and the permittivity, and pydefect 0.10.1 for the correction", "known_error": "Twenty donors' levels were 0.15 eV from measured ones on average, but the seven deeper than 0.1 eV were 0.4 off and the worst 1.4; formation energies were 0.5 eV off for Schottky and Frenkel pairs, nearly all in halides, and a like calculation of neutral oxygen vacancies was 0.8 eV off; those tests had no larger supercell. All those tests but the oxygen vacancies' had VASP's energies for the supercells, and not our DFT code's. The cells weren't relaxed again in our DFT code, which would usually change the energies only slightly. A capture's relaxation and emission peak are more sensitive to that."}, "notes": ["Charges from +1 to −1 were calculated, in a supercell of 112 atoms whose images lie 12.5 Å apart. There, at one mean-value k-point, away from Γ, VASP relaxed 13 defect structures with PBEsol, and then, with r²SCAN, the best at each charge that the defect held. A relaxation stops, often at its first step in the second functional, once it is predicted to gain under 4 meV more in the first or 8 meV in the second, and that gain is counted. One that runs out of steps may have up to 50 meV left. The size correction (after Kumagai and Oba) uses a static permittivity of 7.6 to 8.1 by axis.", "The remaining notes are on the crystal's structure and ground state.", "The gap in r²SCAN is typically 20 to 30% too narrow, by our tests."], "caution": "Some of these results are doubtful; see the notes after them.", "values": {"host_band_gap_eV": 5.46, "stable_charges": [1, 0, -1], "transition_levels": [{"charges": "+1/0", "above_valence_band_eV": 3.5, "below_conduction_band_eV": 1.96}, {"charges": "0/-1", "above_valence_band_eV": 3.92, "below_conduction_band_eV": 1.55}], "formation_energy_with_fermi_level_at_valence_band_top_eV": {"+1": -2.14, "0": 1.36, "-1": 5.28}, "formation_energy_with_fermi_level_in_mid_gap_eV": 0.59, "growth_for_these_energies": {"favours_the_defect": "most", "chemical_potentials_from_elements_at_0_K_eV": {"Sb": -0.22, "Ge": -1.69}, "in_equilibrium_with": ["solid CaO from the Materials Project", "solid Ca₂Sb₂O₅ (structure by analogy)", "solid Ca₂Sb₂O₇ from the Materials Project"]}, "unpaired_electrons": {"+1": 0, "0": 1, "-1": 0}, "capture_of_a_carrier": {"charge_before": 0, "captures": "hole", "zero_phonon_line_eV": 3.5, "relaxation_energy_eV": 1.67, "mean_phonon_energy_meV": 54, "huang_rhys_factor": null, "classical_barrier_to_nonradiative_capture_eV": null, "emission_peak_if_radiative_eV": 1.83, "emission_width_at_300_K_eV": 0.8}}, "structure": {"cell": {"a": 11.388, "b": 6.778, "c": 5.238}, "sites": [["Ca", "4a", 0, 0, 0], ["Ca", "4c", 0.2204, 0.25, 0.4922], ["Ge", "4c", 0.4039, 0.25, 0.9303], ["O", "4c", 0.0461, 0.25, 0.7124], ["O", "4c", 0.4072, 0.25, 0.2634], ["O", "8d", 0.1637, 0.5438, 0.2837]], "relaxed_in": "r²SCAN", "starting_structure": "a measured one from the Crystallography Open Database"}, "ground_state": {"method": "r²SCAN", "program": "our DFT code", "energy_above_hull_meV_per_atom": 0, "magnetic_order": "none"}, "notes_on_the_results": {"notes": ["Aligned by the mean electrostatic potential, HSE06's valence-band top lies 0.79 eV below r²SCAN's, and its conduction-band bottom 0.34 eV above r²SCAN's, whose gap is 4.33 eV with the supercell's settings. Unless it is said below, a deep level stays put while those edges move, so its depth changes by that edge's shift.", "The formation energies and levels are from single points in our DFT code with r²SCAN, at the same k-point, on the structures that VASP relaxed: the perfect cell's and the defect's at charges of +1, 0 and −1. The elements' energies are our DFT code's too, as the chemical potentials are. The structures, the spins, the orbitals that decide which states count, the changes in the larger supercell and the relaxation that follows a capture are VASP's. So are r²SCAN's own gap and band edges above, and the energy by which the perfect crystal traps a carrier, which therefore compares only roughly with the energies here.", "With r²SCAN, VASP also relaxed the states that are stable or nearly so in a larger supercell, of 280 atoms whose images lie 16.9 Å apart, and corrected them likewise. That changed their energies by −0.01 eV at +1, 0.00 eV at 0 and +0.03 eV at −1. The results include those changes, while the structures, the relaxation that follows a capture and any other state's energy are the first cell's. Counting from the valence-band top, the first cell alone gave (+1/0) at 3.49 eV; (0/−1) at 3.89 eV.", "At a charge of +1, it has 4 O at 1.87 to 1.90 Å, where Ge had 4 O at 1.74 to 1.78 Å. At a charge of 0, with one unpaired electron and 91% of the atoms' spin on three O and one Sb, it has 4 O at 1.97 Å, where Ge had 4 O at 1.74 to 1.78 Å, and lies 0.4 Å off the site. At a charge of −1, it has 4 O at 2.04 to 2.08 Å, where Ge had 4 O at 1.74 to 1.78 Å, and lies 0.6 Å off the site.", "At a charge of 0 the defect can capture a hole from the valence-band top, which frees 3.50 eV. The atoms then move, by 4.4 amu^½ Å in mass-weighted distance, and give 1.67 eV to phonons, so the emission peaks at 1.83 eV. Of that relaxation, 0.32 eV is the correction for the cell's size, mostly for the ions' polarisation beyond it. The motion and its forces are only those within the cell. By the forces that set off that motion, the phonons' mean energy is 54 meV. That makes the band 0.71 eV wide at half its height in the cold, and 0.80 eV at 300 K. The classical barrier to capture and the Huang–Rhys factor are too sensitive to the small forces that were left on the initial structure to be given. Any error in HSE06's gap passes into these energies. Stiff modes rule the phonons' mean energy, so a Huang–Rhys factor made from it would be a lower bound. The hole is taken from its band's edge, though by this method it first traps itself in this crystal, by 0.78 eV, which would lower the zero-phonon line by as much. In our tests in GaN, this method's emission peaks were 0.15 to 0.9 eV too low.", "O₂ is taken as no richer than at 1000 K and 1 bar, and all else is at 0 K. With the Fermi level less than 2.14 eV above the valence-band top, or less than 0.18 eV below the conduction-band bottom, its energy is below zero, so it would form until it had pushed the Fermi level back.", "Only the nearest neighbours are listed, so longer bonds may be left out. HSE06 often makes so wide a gap too narrow, by a few tenths of an eV or, in the widest, by over 2 eV, so levels may lie further from one edge or both than is given, and one just inside the true gap may be missed. The edges' error also passes into the formation energies of charged states, and of those with a shallow or localised carrier.", "The remaining notes are on the crystal's structure and ground state.", "Learned potentials relaxed some other structures of this formula and put them higher, and DFT didn't calculate them, so one may still be lower."]}, "run_times": {"this_property": ["Our DFT code, r²SCAN single point, 5 runs: from 15 s (28 atoms, 24 k-points) to 2.4 min (112 atoms, 1 k-point) on 4 vCPUs, summing to 7.9 min.", "Our DFT code, HSE06 single point with band energies (28 atoms, 18 k-points, bands at 6 k-points): 3.6 min on 16 vCPUs (AMD EPYC).", "Our DFT code, r²SCAN single point with band energies (28 atoms, 64 k-points, bands at 4 k-points): 23 s on 16 vCPUs (AMD EPYC).", "Our DFT code, r²SCAN DFPT Γ-point phonons, permittivity and Born charges with their ground state (28 atoms, 24 k-points, further k-points of its own for the field's response): 71 s on 16 vCPUs (AMD EPYC).", "pydefect, finite-size charge corrections, 16 runs: 2 to 4 s each on 4 vCPUs (AMD EPYC), summing to 48 s.", "Its runs, timed or not, include those on the perfect crystal, and any on an element, but not those behind its hull of competing phases."]}}